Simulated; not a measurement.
{"formula": "Pb2ZrTiO6", "space_group": "R3m", "property": "point defect", "of": {"defect": "V on Zr's site"}, "method": {"name": "HSE06 supercell at one k-point, with the atoms relaxed from where r²SCAN left them after a search in PBEsol, and corrected for its size, with r²SCAN's changes of energy in a larger supercell of 130 atoms", "program": "VASP 6.6.1, with our DFT code for the band gap and the permittivities, and pydefect 0.10.1 for the correction", "known_error": "Twelve levels of V to Ni in five semiconductors, none an oxide or halide, lay 0.2 eV too near the valence band on average and up to 0.75; those tests had no larger supercell and no relaxation in the hybrid."}, "notes": ["Charges from +1 to −3 were calculated, in a supercell of 60 atoms whose images lie 10.0 Å apart. There, at one mean-value k-point, away from Γ, VASP relaxed 29 defect structures with PBEsol, and then, with r²SCAN, the best at each charge that the defect held. A relaxation stops, often at its first step in the second functional, once it is predicted to gain under 4 meV more in the first or 8 meV in the second, and that gain is counted. One that runs out of steps may have up to 50 meV left. The size correction (after Kumagai and Oba) uses a static permittivity of 30 to 171 by axis.", "Where V has a partly filled d or f shell, its levels are less sure, since its starting structures and spins are r²SCAN's, and a hybrid too can misplace such a shell.", "Only the nearest neighbours are listed, so longer bonds may be left out.", "In such a compound of Pb and Ti, HSE06's gap may be too wide as well as too narrow, and the levels' depths err with it.", "The remaining notes are on the crystal's structure and ground state.", "In a wide-gap oxide of Ti, V, Nb, Ta, Mo or W, the gap in r²SCAN is typically 0 to 15% below the measured edge of absorption, by our tests."], "caution": "The crystal's structure or ground state is in some doubt; see the notes after the results.", "values": {"host_band_gap_eV": 3.9, "stable_charges": [1, 0, -1, -2], "transition_levels": [{"charges": "+1/0", "above_valence_band_eV": 1.75, "below_conduction_band_eV": 2.15}, {"charges": "0/-1", "above_valence_band_eV": 2.23, "below_conduction_band_eV": 1.67}, {"charges": "-1/-2", "above_valence_band_eV": 2.96, "below_conduction_band_eV": 0.94}], "capture_of_a_carrier": {"charge_before": 1, "captures": "electron", "zero_phonon_line_eV": 2.15, "relaxation_energy_eV": 1.12, "mean_phonon_energy_meV": 84, "huang_rhys_factor": null, "classical_barrier_to_nonradiative_capture_eV": 0.24, "emission_peak_if_radiative_eV": 1.03, "emission_width_at_300_K_eV": 0.75}}, "structure": {"cell": {"a": 5.735, "c": 14.245}, "sites": [["Pb", "3a", 0, 0, 0], ["Pb", "3a", 0, 0, 0.4975], ["Zr", "3a", 0, 0, 0.7296], ["Ti", "3a", 0, 0, 0.2297], ["O", "9b", 0.1667, 0.8333, 0.2936], ["O", "9b", 0.1768, 0.8232, 0.7987]], "relaxed_in": "r²SCAN", "starting_structure": "a calculated one from the Materials Project"}, "ground_state": {"method": "r²SCAN", "program": "our DFT code", "energy_above_hull_meV_per_atom": 31, "magnetic_order": "none"}, "notes_on_the_results": {"notes": ["VASP then relaxed the perfect cell and five of the defect's structures in HSE06, on the same lattice. The perfect cell's atoms moved by up to 0.03 Å, which gained 0.04 eV, and the defect's structures were given the same moves beforehand. The valence-band top is the perfect cell's highest level, moved by r²SCAN's step from its k-point to the true top. The gap of 3.90 eV is HSE06's by our DFT code on r²SCAN's structure, plus the 0.02 eV by which relaxing widened it at the cell's k-point. These values leave out spin–orbit coupling, which narrows the ground state's gap by 0.04 eV.", "With r²SCAN, VASP also relaxed the states that are stable or nearly so in a larger supercell, of 130 atoms whose images lie 12.8 Å apart, and corrected them likewise. That changed their energies by 0.00 eV at +1, −0.04 eV at 0, −0.02 eV at −1 and −0.09 eV at −2. HSE06 wasn't run in that cell, and its energies at those charges are given the same changes.", "As the Fermi level rises through the gap, the defect's charge goes from +1 to 0, then −1, then −2. (+1/0) lies 1.75 eV above the valence-band top and 2.15 eV below the conduction-band bottom. (0/−1) lies 2.23 eV above the valence-band top and 1.67 eV below the conduction-band bottom. (−1/−2) lies 2.96 eV above the valence-band top and 0.94 eV below the conduction-band bottom.", "Counting from the valence-band top, the study from r²SCAN's energies, in HSE06's gap of 3.88 eV on r²SCAN's structure, has (+1/0) at 2.14 eV; (0/−1) at 2.49 eV; (−1/−2) at 2.90 eV.", "At a charge of +1, it has 6 O at 1.70 to 2.24 Å, where Zr had 6 O at 2.00 to 2.22 Å. At a charge of 0, with one unpaired electron and 90% of the atoms' spin on one V, it has 6 O at 1.69 to 2.29 Å, where Zr had 6 O at 2.00 to 2.22 Å. At a charge of −1, with two unpaired electrons and 96% of the atoms' spin on one V, it has 6 O at 1.92 to 2.14 Å, where Zr had 6 O at 2.00 to 2.22 Å. At a charge of −2, with three unpaired electrons and 92% of the atoms' spin on one V, it has 6 O at 2.10 to 2.15 Å, where Zr had 6 O at 2.00 to 2.22 Å.", "The defect's own relaxation in HSE06 gained 0.04 eV at +1, 0.03 eV at 0, 0.04 eV at −1, 0.07 eV at −2 and 0.11 eV at −3.", "At a charge of +1 the defect can capture an electron from the conduction-band bottom, which frees 2.15 eV. The atoms then move, by 7.7 amu^½ Å in mass-weighted distance, and give 1.12 eV to phonons, so the emission peaks at 1.03 eV. Of that relaxation, 0.33 eV is the correction for the cell's size, mostly for the ions' polarisation beyond it. The motion and its forces are only those within the cell. By the forces that set off that motion, the phonons' mean energy is 84 meV, and so the Huang–Rhys factor is 13. That makes the band 0.72 eV wide at half its height in the cold, and 0.75 eV at 300 K. The two states' parabolas cross 0.24 eV up, which is the classical barrier to capture without light. Any error in HSE06's gap passes into these energies. Stiff modes rule the phonons' mean energy, and far softer ones the atoms' motion, so that Huang–Rhys factor can't be trusted. This isn't the light of a transition within V's own d or f shells, which wasn't calculated. In our one test, HSE06 put the emission of C in GaN 0.6 eV too low.", "The remaining notes are on the crystal's structure and ground state.", "Another structure of this formula, one from the Materials Project in space group P4mm, lies 10 meV per atom below the crystal."]}, "run_times": {"this_property": ["Our DFT code, r²SCAN single point (10 atoms, 4×4×4 k-mesh): 6 s on 4 vCPUs (AMD EPYC).", "Our DFT code, HSE06 single point with band energies (10 atoms, 50 k-points, bands at 3 k-points): 34 s on 16 vCPUs (AMD EPYC).", "Our DFT code, r²SCAN single point with band energies (10 atoms, 5×5×5 k-mesh, bands at 4 k-points): 7 s on 4 vCPUs (AMD EPYC).", "Our DFT code, r²SCAN DFPT Γ-point phonons, permittivity and Born charges with their ground state (10 atoms, 4×4×4 k-mesh, 4×4×4 k-mesh for the density and further k-points of its own for the field's response): 17 s on 16 vCPUs (AMD EPYC).", "Our DFT code, r²SCAN DFPT Γ-point phonons with their ground state (10 atoms, 320 k-points): 36 s on 16 vCPUs (AMD EPYC).", "pydefect, finite-size charge corrections, 37 runs: 2 to 4 s each on 4 vCPUs, summing to 92 s.", "Its runs, timed or not, include those on the perfect crystal, and the semilocal search for the defect's structures."]}}